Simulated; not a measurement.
{"formula": "YRh6In5", "space_group": "Cmmm", "property": "relaxed structure and formation energy", "method": {"name": "r²SCAN", "program": "dft", "known_error": "On alloys and other crystals with few anions or none in our tests, it missed measured formation enthalpies by 0.05 eV per atom and volumes by 1.5% on average. Its competing phases and elements may have used any of our builds. Put on one zero, their energies agreed within 0.13 meV per atom in nine of ten, but about one magnetic run in fifty ended in another state."}, "notes": ["A learned potential took the relaxation's first steps, and DFT finished it. No distortion of lower symmetry was looked for, except any that an order of spins or orbitals brings, so the crystal may be unstable against one.", "The hull is built from a list of measured and predicted phases of these elements, in the same method. Most of those were relaxed by a learned potential and then loosely by DFT, which in a few left the potential's cell as it was.", "In our tests the cohesive energies of 22 transition metals missed by 0.4 eV per atom on average, and a compound carries its elements' errors in proportion.", "The states at the Fermi level are averaged over about 0.1 eV.", "A label such as Rh1 counts that element's sites, in the structure's order.", "The formation energy is relative to hcp Y (ferromagnetic in r²SCAN, unlike the real metal; the moments lower that metal by about 40 meV per Y atom), fcc Rh and tetragonal In.", "Our list of phases has no other structure of this formula, so none was compared."], "structure": {"cell": {"a": 4.516, "b": 13.557, "c": 6.64}, "sites": [["Y", "2a", 0, 0, 0], ["Rh", "4l", 0, 0.5, 0.2618], ["Rh", "8n", 0, 0.1701, 0.2553], ["In", "2d", 0, 0, 0.5], ["In", "4i", 0, 0.3335, 0], ["In", "4j", 0, 0.334, 0.5]], "relaxed_in": "r²SCAN", "before_relaxation": {"source": "a calculated one from the Alexandria database", "space_group": "Cmmm", "cell": {"a": 4.551, "b": 13.647, "c": 6.727}, "sites": [["Y", "2a", 0, 0, 0], ["Rh", "4l", 0, 0.5, 0.2618], ["Rh", "8n", 0, 0.1704, 0.2546], ["In", "2d", 0, 0, 0.5], ["In", "4i", 0, 0.3344, 0], ["In", "4j", 0, 0.3342, 0.5]]}}, "values": {"formation_energy_eV_per_atom": -0.625, "energy_above_hull_meV_per_atom": 3, "cohesive_energy_eV_per_atom": 4.69, "band_gap_eV": 0.0, "states_at_fermi_level_per_eV_per_atom": 0.34, "unenhanced_sommerfeld_coefficient_mJ_per_K2_per_mol_of_atoms": 0.81, "density_g_per_cm3": 10.46, "volume_Å3_per_atom": 16.94, "magnetic_order": "none", "dimensions_of_bonding": 3, "is_polar": false, "nearest_neighbours_Å": {"Rh–In": 2.75, "Y–Rh": 2.85}, "neighbours": {"Y": "8 Rh (4 at 2.85 and 4 at 2.86 Å) and 6 In (4 at 3.19 and 2 at 3.32 Å)", "Rh1": "6 In (2 at 2.75, 2 at 2.76 and 2 at 2.85 Å), 2 Y at 2.85 Å and 5 Rh (1 at 3.16 and 4 at 3.23 Å)", "Rh2": "7 In at 2.75 to 2.82 Å, 1 Y at 2.86 Å and 5 Rh (2 at 3.13, 2 at 3.23 and 1 at 3.25 Å)", "In1": "8 Rh (4 at 2.76 and 4 at 2.82 Å), 4 In at 3.19 Å and 2 Y at 3.32 Å", "In2": "8 Rh (2 at 2.79, 4 at 2.82 and 2 at 2.85 Å), 2 Y at 3.19 Å and 2 In at 3.20 Å", "In3": "8 Rh (4 at 2.75 and 4 at 2.78 Å) and 4 In (2 at 3.19 and 2 at 3.21 Å)"}, "lowest_mixture_of_other_formulas": [{"formula": "YRh4In3", "space_group": "P4/mmm", "share_of_atoms": 0.667, "formation_energy_eV_per_atom": -0.684, "structure_is_by_analogy": true}, {"formula": "RhIn", "space_group": "Pm-3m", "share_of_atoms": 0.333, "formation_energy_eV_per_atom": -0.515, "structure_is_from": "the Materials Project"}], "energy_above_that_mixture_meV_per_atom": 3}, "notes_on_the_results": {"notes": ["The relaxed crystal is itself among the listed phases, one from Alexandria.", "No lower state came from starting with parallel spins."]}, "run_times": {"relaxation_and_ground_state": ["The learned potential PET-MAD, first guess at the structure, which DFT may not use (12 atoms): 13 s on 4 vCPUs (AMD EPYC).", "r²SCAN single point, 5 runs (12 atoms): from 16 s (160 k-points, light settings) to 36 s (432 k-points) on 4 vCPUs (AMD EPYC), summing to 2.0 min.", "r²SCAN relaxation (12 atoms, 192 k-points, 8 steps): 17 s on 16 vCPUs (AMD EPYC).", "r²SCAN single point with band energies (12 atoms, 216 k-points, bands at 214 k-points): 14 s on 16 vCPUs (AMD EPYC).", "Together these used 17 vCPU-minutes."]}}